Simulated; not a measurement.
{"formula": "Lu2SiO5", "space_group": "P2_1/c", "property": "quasiparticle band gap", "method": {"name": "G₀W₀ from r²SCAN with the DFT code's correction for the incomplete basis and the self-energy's off-diagonal terms, without phonons or spin–orbit coupling, but for the values that name the coupling", "program": "The DFT code, with the basis correction and the off-diagonal terms from", "known_error": "In our tests on 3 compounds of Lu, G₀W₀ from r²SCAN with the basis correction and the self-energy's diagonal alone was 0.5 eV (8%) wider than the one measured band gap, of 5.79 eV. It lay from 0 to 0.12 eV below the 2 measured optical gaps, which excitons can lower, and differed from them by 4% in the median. Spin–orbit coupling was included in 2 of those tests. This record also has the off-diagonal terms, which usually narrow the gaps of Lu's oxides. With them and with spin–orbit coupling, in one compound of Lu, G₀W₀ from r²SCAN was 0.1 eV (1%) wider than the one measured band gap, of 5.79 eV."}, "notes": ["For the gap with spin–orbit coupling, each band edge is moved as the coupling moves it in r²SCAN.", "r²SCAN puts lutetium's filled 4f level too high, so the change that the coupling makes there may be far too large.", "Excitons absorb light below this gap: by some tens of meV in a covalent semiconductor, by up to several tenths of an eV in an oxide, and by 1 to 4 eV where molecular ions or separate groups, such as NO₂⁻ or VO₄³⁻, hold them.", "Coordinates of k are in the reciprocal axes of the conventional cell.", "The remaining notes are on the crystal's structure and ground state.", "A real form can lie above another if it is made at high pressure or temperature. DFT can also misrank two forms, as r²SCAN puts rutile above anatase, and hcp Co above bcc."], "caution": "The crystal's structure or ground state is in some doubt; see the notes after the results.", "structure": {"cell": {"a": 9.044, "b": 6.636, "c": 6.609, "beta": 101.55}, "sites": [["Lu", "4e", 0.0328, 0.1187, 0.2296], ["Lu", "4e", 0.3557, 0.141, 0.0082], ["Si", "4e", 0.2978, 0.5966, 0.0002], ["O", "4e", 0.1081, 0.1216, 0.925], ["O", "4e", 0.1152, 0.6455, 0.9769], ["O", "4e", 0.2884, 0.0599, 0.3023], ["O", "4e", 0.3565, 0.0632, 0.6842], ["O", "4e", 0.3993, 0.704, 0.5031]], "relaxed_in": "r²SCAN", "starting_structure": "a measured one from the Crystallography Open Database"}, "values": {"band_gap_eV": 7.28, "gap_type": "indirect", "valence_top_at": "zone-boundary point k = (0, 0.5, 0)", "conduction_bottom_at": "Γ", "least_direct_gap_eV": 7.61, "least_direct_gap_at": "Γ", "numerical_error_eV": 0.25, "quasiparticle_weight_at_valence_top": 0.8, "quasiparticle_weight_at_conduction_bottom": 0.85, "gap_between_the_same_states_in_r²SCAN_eV": 5.23, "gap_between_the_same_states_with_bare_exchange_eV": 15.4, "band_gap_with_spin_orbit_eV": 7.24, "least_direct_gap_with_spin_orbit_eV": 7.39}, "measured": ["Measured on Lu2SiO5 (C2/c): optical gap 6.6 eV (8 K)."], "ground_state": {"method": "r²SCAN", "program": "dft", "energy_above_hull_meV_per_atom": 19, "band_gap_eV": 5.23, "magnetic_order": "none"}, "notes_on_the_results": {"notes": ["On 16 k-points, with the screening and the empty bands cut off at 100 eV, G₀W₀'s gap is an unconverged 6.82 eV between the two states that form the edges with the basis correction, but before the bands mix. Extrapolating the mesh, from 8 and 16 points, changes that by −0.01 eV. The DFT code's own correction for the incomplete basis, taken from two further runs on that finer mesh, one without it and one with it and with the program's own choice of bands and screening cutoff, changes it by +0.58 eV. The self-energy's off-diagonal terms, which let the bands mix, are from one more run on that mesh, and change the gap by −0.11 eV. The numerical error is about ±0.25 eV, mostly from the basis. The basis's share of that error isn't measured for this crystal, but is taken as 40% of the correction, and at least 0.25 eV. That of the mixing isn't estimated, and is left out.", "Where r²SCAN mixes Lu's filled 4f levels into the valence top, the off-diagonal terms can undo part of that and raise the top, though no second code has checked by how much.", "The weights Z, the gaps between the same states and any remark on the bands' order are for the states before they mix.", "The compact f levels of Lu converge very slowly with the basis in GW, so where they form a band edge, the gap rests on the DFT code's correction for that basis, and may be off by a few tenths of an eV. Its accuracy isn't established for Lu, where the error may be larger.", "The quasiparticle equation is linearised, but for the off-diagonal terms' effect, which is the difference between its roots with and without them. The weights Z are from the runs without the basis correction.", "The DFT code gives the quasiparticle levels and their correction for the basis, and our own scripts extrapolate them in k-points and interpolate them onto a denser mesh of k-points.", "The remaining notes are on the crystal's structure and ground state.", "The crystal lies 19 meV per atom above another structure of this formula, a measured one (COD 2300211) in space group C2/c."]}, "run_times": {"this_property": ["G₀W₀@r²SCAN quasiparticle energies with their ground state (32 atoms, 8 k-points, 1,050 bands, 100 eV screening cutoff): 51 s on 16 vCPUs (AMD EPYC).", "G₀W₀@r²SCAN quasiparticle energies with their ground state (32 atoms, 16 k-points, 1,050 bands, 100 eV screening cutoff): 2.1 min on 60 vCPUs (AMD EPYC).", "r²SCAN single point with band energies, 2 runs (32 atoms, 24 k-points): 21 s (bands at 2 k-points) and 22 s (bands at 1 k-point) on 4 vCPUs (AMD EPYC).", "G₀W₀@r²SCAN quasiparticle energies without the basis correction, with their ground state (32 atoms, 16 k-points, 1,050 bands, 100 eV screening cutoff): 20 min on 4 vCPUs (Intel Xeon).", "G₀W₀@r²SCAN quasiparticle energies with the basis correction, with their ground state (32 atoms, 16 k-points, 769 bands, 100 eV screening cutoff): 21 min on 4 vCPUs (Intel Xeon).", "G₀W₀@r²SCAN quasiparticle energies with the basis correction and off-diagonal terms, with their ground state (32 atoms, 16 k-points, 769 bands, 100 eV screening cutoff): 10 min on 4 vCPUs (Intel Xeon).", "r²SCAN+SOC single point with band energies (32 atoms, 24 k-points, with a search for the band edges over many further k-points): 35 s on 16 vCPUs (AMD EPYC).", "Together these used 6.0 vCPU-hours."]}}